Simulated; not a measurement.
{"formula": "ZrFe4Sn", "space_group": "F-43m", "property": "electric field gradients and quadrupole couplings", "method": {"name": "r²SCAN", "program": "dft", "known_error": "In our tests on 74 crystals, none a known magnet or with a U, 83 quadrupole couplings lay typically 10% from the measured ones, but small ones can be far off, and in four salts with nearly degenerate d orbitals Fe's Mössbauer splittings were mostly 1.6 to 3 times too large."}, "notes": ["The gradients are for atoms at rest. Vzz is the tensor's principal value of largest size.", "Spin–orbit coupling is left out, which can move the gradients at and beside Sn. In our tests it moved some heavy elements' by next to nothing, and Bi's in Bi₂Se₃ by over half.", "The gradients are those of the magnetic state, whose order, uneven filling of the orbitals or slight distortion can give a site a gradient or an asymmetry that the structure's symmetry forbids. Where it makes a site's atoms differ, the largest is given.", "The remaining notes are on the crystal's structure and ground state.", "r²SCAN puts the magnetic metals Cr, Fe and Co too low in energy beside many of their compounds, so one that has been made can seem unstable, most of all where that element is among its competing phases.", "r²SCAN can give a metal moments that are too large, or that the real one lacks, and can choose the wrong order."], "structure": {"cell": {"a": 7.111}, "sites": [["Zr", "4a", 0, 0, 0], ["Fe", "16e", 0.6266, 0.6266, 0.6266], ["Sn", "4c", 0.25, 0.25, 0.25]], "relaxed_in": "r²SCAN", "starting_structure": "a calculated one from the Open Quantum Materials Database"}, "values": {"sites": {"Zr": {"Vzz_1e21_V_per_m2": 0.0}, "Fe": {"Vzz_1e21_V_per_m2": -9.16, "asymmetry": 0.0, "Vzz_axis": "along ⟨111⟩"}, "Sn": {"Vzz_1e21_V_per_m2": 0.0}}}, "ground_state": {"method": "r²SCAN", "program": "dft", "energy_above_hull_meV_per_atom": 65, "magnetic_order": "ferrimagnetic"}, "notes_on_the_results": {"notes": ["Among the atoms of Fe, Vzz lies along 4 different directions.", "By Löwdin's projections, Fe's d orbitals hold 6.74 electrons, and dxy + dx²−y² − (dxz + dyz)/2 − dz² is −0.13, with z along the axis of Vzz. These counts move charge from anions to cations, so they compare only between sites with like neighbours, and to about 0.03 electron. A positive imbalance makes Vzz more positive, but uneven p orbitals, which aren't counted, often outweigh it."]}, "run_times": {"this_property": ["r²SCAN single point with electric field gradients, 2 runs (6 atoms, spin-polarised): 60 s (13×13×13 k-mesh) and 1.7 min (16×16×16 k-mesh) on 4 vCPUs (AMD EPYC).", "r²SCAN single point (6 atoms, 1,024 k-points, spin-polarised): 29 s on 4 vCPUs (AMD EPYC).", "Together these used 13 vCPU-minutes."]}}